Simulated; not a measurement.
{"formula": "MnV2O4", "space_group": "Fd-3m", "property": "the elastic constants, and the bulk, shear and Young's moduli, in HSE06+D3", "method": {"name": "small strains in HSE06, starting from the crystal as relaxed in HSE06+D3", "program": "dft", "run_in": "HSE06+D3", "in_general": "The crystal is relaxed in HSE06, with D3 dispersion if its ground state is in HSE06+D3 or has layers, chains or molecules, and strained slightly along each independent direction, in its magnetic order. Each cell's atoms are relaxed on a coarse k-mesh, and r²SCAN's change of stress on a fine one corrects for that, except in magnetic, correlated or nearly gapless insulators. The moduli are Hill's means at 0 K. The DFT code relaxes the crystal and each strained cell's atoms, and gives the stresses. Our own scripts combine them and fit the constants."}, "caution": "Some of these results are doubtful; see the notes after them.", "values": {"bulk_modulus_in_HSE06+D3_in_GPa": null, "shear_modulus_in_HSE06+D3_in_GPa": null, "Young's_modulus_in_HSE06+D3_in_GPa": null}, "structure": {"origin_choice": 2, "cell": {"a": 8.433}, "sites": [["Mn", "8a", 0.125, 0.125, 0.125], ["V", "16d", 0.5, 0.5, 0.5], ["O", "32e", 0.2626, 0.2626, 0.2626]], "relaxed_in": "HSE06+D3", "starting_structure": "a measured one from the Crystallography Open Database"}, "notes_on_the_results": {"notes": ["There are no reliable elastic constants in HSE06+D3. A strained cell lies 2.0 meV per atom lower than it would if its stress were linear in the strain, so the stresses give no reliable elastic constants. That can happen where a strain lets an open shell's orbitals or spins settle into another state, or where the crystal is near an instability.", "A linear fit to the stresses all the same gives, in GPa, C₁₁ = 222, C₁₂ = 157, C₄₄ = 75.2 (atoms relaxed under strains of about 1%, averaged over magnetic domains). Hill's mean of those gives a bulk modulus of 178 GPa and a shear modulus of 53.7 GPa. These numbers may be far off, and don't count as results."], "on_the_method": {"caveats": ["D3's coefficients change steeply with this crystal's size, which may have given it a false cell, energy, modulus or magnetic order."]}}, "run_times": {"this_calculation": ["HSE06+D3 relaxation in a fixed cell for the elastic constants, 5 runs (14 atoms, 4×4×4 k-mesh, spin-polarised): from 30 s (2 steps) to 3.5 min (12 steps) on 16 vCPUs (AMD EPYC), summing to 11 min."]}}